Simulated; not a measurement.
{"formula": "C10H11NO2S", "space_group": "P-1", "property": "orbital make-up of the electronic states", "method": {"name": "r²SCAN+rVV10, with Löwdin's projections of the states", "program": "our DFT code", "known_error": "In our tests on 61 crystals, our DFT code and VASP agreed within 0.05 eV on a centre and 1 point on a share nine times in ten, but another choice of orbitals often changes a share by 10 to 60% of itself, and typically moves a centre by 0.1 eV, or by 0.3 for an early metal's d and 0.7 for a metal's p."}, "notes": ["Our DFT code projects the states on free atoms' orbitals, made orthogonal by Löwdin's method, and our own script averages over energy, so counts and shares are approximate.", "A shell's centre is the mean energy of the middle 80% of its filled states, over all its element's atoms, and its marks are the means around their 10% and 90% points. Its count includes its share of the bonds, so a formally empty shell has one too.", "What a shell has below the lowest energy that is counted, as in the 2s bands of N, O and F, is left out, so its count can be short.", "Energies are from the valence-band top, and states are counted down to −12 eV. A shell may have gaps between its marks, so its centre is a mean and needn't be a level. Weight in a distant band can pull a mark far out, and the centre too.", "The shares of the highest filled and the lowest empty state are means over any states that are degenerate with them. Those within 0.3 eV can differ, since a flatter band nearby can outweigh that state.", "The rest of the states lies in shells that aren't named, such as most elements' outer s, or in no orbital, as between the atoms.", "The remaining notes are on the crystal's structure and ground state.", "In a crystal of molecules, the gap in r²SCAN+rVV10 was typically 35 to 45% narrower than by G₀W₀ in our tests."], "structure": {"cell": {"a": 5.707, "b": 7.936, "c": 11.135, "alpha": 72.95, "beta": 86.91, "gamma": 77.58}, "sites": [["C", "2i", 0.0478, 0.4443, 0.3393], ["C", "2i", 0.0763, 0.2231, 0.9436], ["C", "2i", 0.078, 0.1568, 0.3002], ["C", "2i", 0.1402, 0.8581, 0.6395], ["C", "2i", 0.17, 0.3091, 0.2889], ["C", "2i", 0.1673, 0.574, 0.5984], ["C", "2i", 0.2629, 0.7247, 0.5876], ["C", "2i", 0.3259, 0.0208, 0.7851], ["C", "2i", 0.3808, 0.4087, 0.9085], ["C", "2i", 0.4166, 0.1809, 0.8015], ["H", "2i", -0.0177, 0.1594, 0.8926], ["H", "2i", 0.0422, 0.651, 0.0522], ["H", "2i", 0.1148, 0.1364, 0.0395], ["H", "2i", 0.1219, 0.5624, 0.3307], ["H", "2i", 0.1753, 0.0472, 0.2658], ["H", "2i", 0.2625, 0.47, 0.5581], ["H", "2i", 0.2597, 0.5386, 0.8682], ["H", "2i", 0.341, 0.3198, 0.243], ["H", "2i", 0.3907, 0.3804, 1.0102], ["H", "2i", 0.4297, 0.7398, 0.5387], ["H", "2i", 0.4411, 0.588, 0.1307], ["O", "2i", 0.3184, 0.8874, 0.8717], ["O", "2i", 0.4011, 0.7824, 0.2557], ["N", "2i", 0.2947, 0.2654, 0.8804], ["S", "2i", 0.257, 0.0525, 0.6259]], "relaxed_in": "r²SCAN+rVV10", "starting_structure": "a measured one from the Crystallography Open Database"}, "values": {"filled_shells": {"C 2p": {"electrons_per_atom": 2.7, "centre_eV": -4.61, "lower_mark_eV": -8.7, "upper_mark_eV": -1.0}, "H 1s": {"electrons_per_atom": 0.7, "centre_eV": -5.05, "lower_mark_eV": -8.8, "upper_mark_eV": -2.5}, "O 2p": {"electrons_per_atom": 4.6, "centre_eV": -3.3, "lower_mark_eV": -6.6, "upper_mark_eV": -0.1}, "N 2p": {"electrons_per_atom": 2.9, "centre_eV": -4.19, "lower_mark_eV": -7.8, "upper_mark_eV": -0.2}, "S 3p": {"electrons_per_atom": 3.9, "centre_eV": -2.55, "lower_mark_eV": -6.9, "upper_mark_eV": -0.2}}, "shares_within_0.3_eV_of_the_valence_band_top_percent": {"O 2p": 43, "C 2p": 24, "S 3p": 15, "N 2p": 11, "H 1s": 3, "the rest": 3}, "shares_within_0.3_eV_of_the_conduction_band_bottom_percent": {"C 2p": 51, "O 2p": 28, "S 3p": 10, "N 2p": 4, "H 1s": 1, "the rest": 7}, "shares_of_the_highest_filled_state_percent": {"O 2p": 61, "S 3p": 14, "C 2p": 12, "N 2p": 6, "H 1s": 2, "the rest": 4}, "shares_of_the_lowest_empty_state_percent": {"C 2p": 51, "O 2p": 29, "S 3p": 9, "N 2p": 3, "H 1s": 1, "the rest": 7}}, "ground_state": {"method": "r²SCAN+rVV10", "program": "our DFT code", "energy_above_hull_meV_per_atom": 202, "magnetic_order": "none"}, "notes_on_the_results": {"notes": ["The remaining notes are on the crystal's structure and ground state.", "Its volume ends 5% smaller than in the measured structure from which it began. The calculation leaves out thermal and zero-point expansion."]}, "run_times": {"this_property": ["Our DFT code, r²SCAN+rVV10 single point with density of states (50 atoms, 60 k-points, 480-point k-mesh for the density of states): 1.8 min on 16 vCPUs (AMD EPYC)."]}}